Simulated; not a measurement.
{"formula": "LaMnN3", "space_group": "P-1", "property": "orbital make-up of the electronic states", "method": {"name": "r²SCAN, with Löwdin's projections of the states", "program": "our DFT code", "known_error": "In our tests on 61 crystals, our DFT code and VASP agreed within 0.05 eV on a centre and 1 point on a share nine times in ten, but another choice of orbitals often changes a share by 10 to 60% of itself, and typically moves a centre by 0.1 eV, or by 0.3 for an early metal's d and 0.7 for a metal's p."}, "notes": ["Our DFT code projects the states on free atoms' orbitals, made orthogonal by Löwdin's method, and our own script averages over energy, so counts and shares are approximate.", "A shell's centre is the mean energy of the middle 80% of its filled states, over all its element's atoms, and its marks are the means around their 10% and 90% points. Its count includes its share of the bonds, so a formally empty shell has one too.", "What a shell has below the lowest energy that is counted, as in the 2s bands of N, O and F, is left out, so its count can be short.", "Energies are from the valence-band top, and states are counted down to −12 eV. A shell may have gaps between its marks, so its centre is a mean and needn't be a level. Weight in a distant band can pull a mark far out, and the centre too.", "The shares of the highest filled and the lowest empty state are means over any states that are degenerate with them. Those within 0.3 eV can differ, since a flatter band nearby can outweigh that state.", "The rest of the states lies in shells that aren't named, such as most elements' outer s, or in no orbital, as between the atoms. Most metals' empty p shells aren't projected on, so their neighbours' counts and shares take in part of that weight.", "The d shell of La is wide enough to take in part of the neighbours' states, so its weight in the filled states can be too high.", "The f shell of La is empty in the free atom, so its count is mixed in from other states, and its weight in the filled states depends much on the projection.", "r²SCAN puts the empty f levels of La too low, so their share of the lowest empty states can be too high.", "The remaining notes are on the crystal's structure and ground state.", "r²SCAN can choose the wrong magnetic order, or give one to a crystal that really has none."], "caution": "The crystal's structure or ground state is in some doubt; see the notes after the results.", "structure": {"cell": {"a": 4.108, "b": 5.544, "c": 6.421, "alpha": 72.47, "beta": 81, "gamma": 78.07}, "sites": [["La", "2i", 0.2635, 0.3275, 0.2523], ["Mn", "2i", 0.1232, 0.1096, 0.8181], ["N", "2i", 0.1499, 0.7474, 0.9539], ["N", "2i", 0.2044, 0.7685, 0.4028], ["N", "2i", 0.5043, 0.794, 0.3434]], "relaxed_in": "r²SCAN", "starting_structure": "a calculated one from the Alexandria database"}, "values": {"filled_shells": {"La 5d": {"electrons_per_atom": 1.5, "centre_eV": -3.3, "lower_mark_eV": -7.2, "upper_mark_eV": -0.8}, "La 4f": {"electrons_per_atom": 0.2, "centre_eV": -1.99, "lower_mark_eV": -5.4, "upper_mark_eV": -0.3}, "Mn 3d": {"electrons_per_atom": 5.4, "centre_eV": -2.5, "lower_mark_eV": -5.7, "upper_mark_eV": -0.5}, "N 2p": {"electrons_per_atom": 3.7, "centre_eV": -4.71, "lower_mark_eV": -7.8, "upper_mark_eV": -1.0}}, "shares_within_0.3_eV_of_the_valence_band_top_percent": {"Mn 3d": 44, "N 2p": 38, "La 5d": 7, "La 4f": 4, "the rest": 6}, "shares_within_0.3_eV_of_the_conduction_band_bottom_percent": {"N 2p": 48, "Mn 3d": 21, "La 5d": 16, "La 4f": 8, "the rest": 7}, "shares_of_the_highest_filled_state_percent": {"N 2p": 47, "Mn 3d": 36, "La 5d": 8, "La 4f": 5, "the rest": 5}, "shares_of_the_lowest_empty_state_percent": {"N 2p": 45, "La 5d": 22, "Mn 3d": 21, "La 4f": 6, "the rest": 7}}, "ground_state": {"method": "r²SCAN", "program": "our DFT code", "energy_above_hull_meV_per_atom": 59, "magnetic_order": "antiferromagnetic"}, "notes_on_the_results": {"notes": ["The remaining notes are on the crystal's structure and ground state.", "The crystal's relaxation moved far from the starting structure.", "Without a U, the gap in r²SCAN of a compound with moments on an open d shell can be several times too narrow."]}, "run_times": {"this_property": ["Our DFT code, r²SCAN single point with density of states (10 atoms, 240 k-points, 1,386-point k-mesh for the density of states, spin-polarised): 1.8 min on 16 vCPUs (AMD EPYC)."]}}